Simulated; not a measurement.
{"title": "Ligand's decomposition on a metal, on bare Ta(110): first NMe₂ is adsorbed alone; and in this step it breaks at its C–H bond", "sort": "ligand's decomposition on a metal", "process": "Steps of this sort occur in chemical vapour and atomic layer deposition. These molecules and this surface are one of many combinations that were calculated for comparison, and need not be a working process.", "equation": "NMe₂* → MeN=CH₂* + H*", "notation": "A star marks what is bound to the surface.", "surface": "bare Ta(110), carrying the product of HNMe₂ → NMe₂* + H", "molecules": ["HNMe₂, dimethylamine"], "series": [{"series": "on several surfaces: first NMe₂ is adsorbed alone; and in this step it breaks at its C–H bond", "what_changes": "the surface", "here": "bare Ta(110)"}, {"series": "on bare Ta(110): first L is adsorbed alone; and in this step it breaks at its C–H bond", "what_changes": "the ligand L", "here": "NMe₂"}], "method": {"slab": "The slab was cut from the bulk crystal, with 4 atomic layers. The lowest 2 are held at the bulk's places. The cell has r²SCAN+rVV10's own lattice constants. For this record DFT relaxed all but the 32 held atoms of the slab's 73 (Ta₆₄C₂H₆N), in a periodic cell of 11.41 by 11.41 Å at 109° (1.23 nm²) that is 22.5 Å high.", "dft": "Plane-wave PAW DFT in our DFT code, with a cutoff of 510 eV (around which the plane waves fade out), a 3×3 mesh of k-points shifted from Γ by 0.5 and 0.5 of a step, Gaussian smearing of 0.2 eV and a dipole correction. Structures were converged on r²SCAN+rVV10's own forces, to 0.03 eV/Å unless a doubt says otherwise, by our optimiser, in which a learned potential only chooses the next point. Each energy is then a single point with a search for lower electronic states, magnetic ones included. The values in rev-vdW-DF2 and RPBE are such single points on r²SCAN+rVV10's structures, and not those methods' own minima or saddles. RPBE has no dispersion term, so can put a state that dispersion binds, as it does a large adsorbed molecule, far too high.", "search": "Paths were searched with the potential PET-MAD (PET-MAD-S 1.6, learned from r²SCAN without spin), with D3(BJ) added. From 9 choices of reacting atoms it relaxed 203 poses with the bonds half made, tried to climb from 16 of them to saddles, and drove the bonds from 20 other starts, and found 25 paths, repeats included. The choices were of these sorts: with the ligand's H brought to a Ta atom bonded to ten Ta; with the ligand's H brought to a Ta atom bonded to one N and ten Ta. A second learned potential made 137 further searches for saddles. 6 of the lowest paths were then tried in DFT. The record gives one that runs downhill from the gas if there is one, and otherwise the lowest, preferring those without side reactions. Each saddle has a negative curvature in DFT, and was followed down on both sides. A lower path, or another reaction altogether, may exist.", "zero_point_terms": "They are harmonic, from the vibrations of 12 atoms at and around the reacting bonds, with all the others held. Each is for r²SCAN+rVV10's own states, and needn't suit a method whose value is between others.", "warnings": "The optimiser's points go through the program's interface for dynamics, which can warn of a trajectory's energy whenever the search jumps to an unrelated structure. A real change of electronic state at a given structure shows against its single point, and is then listed as a doubt."}, "known_errors": ["This sort of step passed our check against measurements. Against 3 measured barriers to breaking a C–H bond of an alkyl or of formate, on Cu and Al, with zero-point terms added, r²SCAN+rVV10 was off by 0.17 eV on average (16% of their mean size), and too low in each. On the same structures the error was 0.20 eV (19%) in rev-vdW-DF2, 0.23 eV (22%) in RPBE. Of 2 differences over 0.3 eV between those cases, r²SCAN+rVV10 had the right sign in 2, and was off by 0.21 eV (30%) on average. One reference rests on a desorption peak with an assumed prefactor, and no other bond or metal was checked.", "In 97 random steps of this kind, searched with one potential, a second search with twice the tries found a path more than 0.1 eV lower, or one with no barrier, in 16, where barriers averaged 0.9 eV. Three slower ones hadn't ended, and neither search can find a mechanism that wasn't among its routes.", "On our structures, mostly of non-metals, VASP's single points repeated 133 of r²SCAN+rVV10's barriers to 0.008 eV on average (1% of their mean size), and 159 reaction energies to 0.012 eV (1%). A finer k-mesh moved such values by under 0.01 eV on average (under 1%), and by 0.17 eV at most.", "Energies are electronic ones, extrapolated to no smearing, with no zero-point, thermal or entropy terms and no spin–orbit coupling. They hold for this slab and coverage, and the slab's size wasn't varied for this case."], "doubts": ["Some of these results are doubtful; see the notes after them."], "reacting_bonds": {"site_and_mechanism": "with the ligand's H brought to a Ta atom bonded to ten Ta", "bonds_to_break": ["C67–H71"], "pairs_that_the_search_drew_together": ["H71–Ta61"], "bonds_free_to_break_or_stay": ["N66–Ta50", "N66–Ta62"]}, "outcome": "One saddle was found on the path.", "values": [{"quantity": "barrier", "definition": "The energy of the saddle less that of the path's start. In rev-vdW-DF2 and RPBE, another of the path's saddles or minima gives a larger value, which is the one given.", "eV": {"r²SCAN+rVV10": 0.02, "rev-vdW-DF2": 0.08, "RPBE": 0.13}, "agreement": "The slab's 2 methods with dispersion span 0.06 eV.", "zero_point_term_to_add_eV": {"r²SCAN+rVV10": -0.01}}, {"quantity": "reverse barrier, with further reactions", "definition": "The energy of the saddle less that of the path's end. It isn't that of the equation as written, since other bonds have changed too (in the path's end, C67–H73 parted).", "eV": {"r²SCAN+rVV10": 3.0, "rev-vdW-DF2": 2.66, "RPBE": 2.55}, "agreement": "The slab's 2 methods with dispersion span 0.34 eV, or 11% of r²SCAN+rVV10's value.", "zero_point_term_to_add_eV": {"r²SCAN+rVV10": 0.19}}, {"quantity": "reaction energy, with further reactions", "definition": "The energy of the path's end less that of the surface before the step. It's negative where the step releases energy. The product is the minimum in which this path ends, and may not be the lowest. It isn't that of the equation as written, since other bonds have changed too (in the path's end, C67–H73 parted).", "eV": {"r²SCAN+rVV10": -3.02, "rev-vdW-DF2": -2.58, "RPBE": -2.42}, "agreement": "The slab's 2 methods with dispersion agree on the sign, and span 0.44 eV, or 15% of r²SCAN+rVV10's value. RPBE, without dispersion, has the same sign as r²SCAN+rVV10.", "zero_point_term_to_add_eV": {"r²SCAN+rVV10": -0.21}}, {"quantity": "reaction energy to the lowest product found", "definition": "The same equation's energy, to the lowest product of a separate search over sites and conformers, which a learned potential proposed and DFT relaxed. No path to that product was calculated. This case's series take this value. Its route or site, before it relaxed: with the ligand's H brought to a Ta atom bonded to one N and ten Ta. In it N66 is bonded to C67, C65, Ta50, Ta62 and Ta61; C67 is bonded to H73, H72, N66, Ta61, Ta49 and Ta50; H71 is bonded to Ta54, Ta50 and Ta49.", "eV": {"r²SCAN+rVV10": -1.69, "rev-vdW-DF2": -1.42, "RPBE": -1.29}, "agreement": "The slab's 2 methods with dispersion agree on the sign, and span 0.27 eV, or 16% of r²SCAN+rVV10's value. RPBE, without dispersion, has the same sign as r²SCAN+rVV10."}], "rate_constants": {"about": "log₁₀ of rates in s⁻¹ over one saddle at one site, by harmonic transition-state theory. Each takes its method's energies, and r²SCAN+rVV10's quantum vibrations of the atoms that the zero-point terms cover, with those under 50 cm⁻¹ raised to that. The spread is that of the methods with dispersion. It isn't the whole error, since tunnelling, other paths, anharmonic motion and the other atoms' entropy are left out. None is given where a barrier is too low for the theory, or from a molecule that the method binds by under 3kT. They haven't been checked against measurements, and aren't rates of growth or etching.", "tables": [{"of": "From the path's start over the saddle.", "rates": [{"celsius": 100, "log10_per_second": {"r²SCAN+rVV10": null, "rev-vdW-DF2": 11.6, "RPBE": 11.1}}, {"celsius": 200, "log10_per_second": {"r²SCAN+rVV10": null, "rev-vdW-DF2": 11.8, "RPBE": 11.4}}, {"celsius": 300, "log10_per_second": {"r²SCAN+rVV10": null, "rev-vdW-DF2": 11.9, "RPBE": 11.6}}, {"celsius": 400, "log10_per_second": {"r²SCAN+rVV10": null, "rev-vdW-DF2": 12.0, "RPBE": 11.7}}]}]}, "notes": ["rev-vdW-DF2's values are less sure, since the program warned of the path's start (density in vacuum)."], "states": {"about": "All of these are r²SCAN+rVV10's, unless a key names another method. An atom's number is its place in the cell, and a bonded neighbour is any atom within about 1.3 times the sum of the covalent radii, which at a saddle can be a mere contact. Energies count from the surface before the step, with any arriving gas far away. An imaginary wavenumber is from DFT's curvature along a direction that the optimiser's model gave, so its size is a lower limit. Stiff vibrations are the harmonic ones above 1300 cm⁻¹, of the atoms around the reacting bonds alone. A d band's centre is taken from 10 eV below the Fermi level to 5 eV above. The dipole is the whole cell's, and is positive where its positive end is on top.", "in_order": [{"state": "the surface before the step", "is": "a minimum", "energy_eV": 0.0, "lengths_Å": {"C67–H71": 1.11, "H71–Ta61": 2.34, "N66–Ta50": 2.23, "N66–Ta62": 2.23}, "bonded_neighbours_Å": {"Ta50": "N66 2.23, 10 Ta at 2.83 to 3.44", "Ta61": "10 Ta at 2.75 to 3.44", "Ta62": "N66 2.23, 10 Ta at 2.83 to 3.44", "N66": "C67 1.48, C65 1.48, Ta50 2.23, Ta62 2.23", "C67": "H72 1.10, H73 1.10, H71 1.11, N66 1.48", "H71": "C67 1.11"}, "bader_charges_e": {"Ta50": 0.28, "Ta61": -0.1, "Ta62": 0.29, "N66": -1.27, "C67": 0.32, "H71": -0.08}, "work_function_eV": 4.31, "d_band_centres_from_the_fermi_level_eV": {"Ta50": 0.56, "Ta61": 0.54, "Ta62": 0.56}, "dipole_e_Å": 0.49}, {"state": "the path's start", "is": "a minimum", "energy_eV": -0.04, "lengths_Å": {"C67–H71": 1.14, "H71–Ta61": 2.12, "N66–Ta50": 2.2, "N66–Ta62": 2.28}, "bonded_neighbours_Å": {"Ta50": "N66 2.20, 10 Ta at 2.82 to 3.54", "Ta61": "H71 2.12, C67 2.73, 10 Ta at 2.77 to 3.54", "Ta62": "N66 2.28, 10 Ta at 2.83 to 3.36", "N66": "C67 1.46, C65 1.48, Ta50 2.20, Ta62 2.28", "C67": "H73 1.10, H72 1.10, H71 1.14, N66 1.46, Ta61 2.73", "H71": "C67 1.14, Ta61 2.12"}, "bader_charges_e": {"Ta50": 0.26, "Ta61": -0.04, "Ta62": 0.27, "N66": -1.27, "C67": 0.27, "H71": -0.14}, "work_function_eV": 4.3, "dipole_e_Å": 0.5}, {"state": "the saddle", "is": "a saddle", "energy_eV": -0.02, "lengths_Å": {"C67–H71": 1.15, "H71–Ta61": 2.12, "N66–Ta50": 2.22, "N66–Ta62": 2.32}, "imaginary_wavenumber_per_cm": 56, "bonded_neighbours_Å": {"Ta50": "N66 2.22, 10 Ta at 2.81 to 3.45", "Ta61": "H71 2.12, C67 2.62, N66 2.69, 10 Ta at 2.79 to 3.45", "Ta62": "N66 2.32, 10 Ta at 2.81 to 3.34", "N66": "C67 1.46, C65 1.49, Ta50 2.22, Ta62 2.32, Ta61 2.69", "C67": "H73 1.10, H72 1.10, H71 1.15, N66 1.46, Ta61 2.62", "H71": "C67 1.15, Ta61 2.12, Ta49 2.26"}, "bader_charges_e": {"Ta50": 0.23, "Ta61": 0.05, "Ta62": 0.23, "N66": -1.28, "C67": 0.24, "H71": -0.12}, "work_function_eV": 4.22, "dipole_e_Å": 0.56, "other_bonds_since_the_reactants": "Ta49–H71 formed"}, {"state": "the path's end", "is": "a minimum", "energy_eV": -3.02, "lengths_Å": {"C67–H71": 2.34, "H71–Ta61": 2.02, "N66–Ta50": 2.34, "N66–Ta62": 2.17}, "stiff_vibrations_per_cm": [1408, 1436, 1459, 1478, 2995, 3011, 3071, 3096], "bonded_neighbours_Å": {"Ta50": "H73 2.02, C67 2.24, N66 2.34, 10 Ta at 2.81 to 3.39", "Ta61": "H71 2.02, N66 2.33, C67 2.34, 10 Ta at 2.83 to 3.39", "Ta62": "N66 2.17, 10 Ta at 2.80 to 3.30", "N66": "C67 1.41, C65 1.48, Ta62 2.17, Ta61 2.33, Ta50 2.34", "C67": "H72 1.10, N66 1.41, Ta49 2.22, Ta50 2.24, Ta61 2.34", "H71": "Ta64 1.92, Ta61 2.02, Ta49 2.16"}, "bader_charges_e": {"Ta50": 0.59, "Ta61": 0.49, "Ta62": 0.26, "N66": -1.37, "C67": -0.37, "H71": -0.56}, "work_function_eV": 4.3, "dipole_e_Å": 0.5, "other_bonds_since_the_reactants": "Ta49–C67, Ta49–H71, Ta50–C67, Ta50–H73, Ta54–H73, Ta55–H73, Ta61–N66, Ta61–C67 and 1 more formed, and C67–H73 parted"}]}, "structures": {"about": "Positions in Å of the reacting groups and the atoms that hold them, with the vacuum along +z. The slab is periodic in its plane, so two bonded atoms may be printed a cell apart. The minima and saddles are r²SCAN+rVV10's.", "the path's start": "Ta49 3.86 5.36 12.87; Ta50 2.88 8.20 12.99; Ta61 0.87 5.28 12.93; Ta62 -0.01 8.04 12.97; Ta64 1.92 2.69 12.88; C65 1.24 8.64 15.77; N66 1.51 7.72 14.64; C67 1.77 6.41 15.24; H71 2.22 5.64 14.52; H72 0.87 5.95 15.67; H73 2.55 6.46 16.01", "the saddle": "Ta49 3.88 5.34 12.86; Ta50 2.87 8.16 12.99; Ta61 0.88 5.34 12.95; Ta62 -0.02 8.03 12.94; Ta64 1.92 2.68 12.87; C65 0.95 8.22 15.67; N66 1.51 7.39 14.57; C67 1.95 6.15 15.20; H71 2.32 5.32 14.50; H72 1.14 5.67 15.78; H73 2.81 6.30 15.86", "the path's end": "Ta49 3.79 5.35 12.97; Ta50 2.90 8.16 12.96; Ta61 0.96 5.37 13.00; Ta62 -0.03 8.09 12.91; Ta64 1.93 2.65 12.86; C65 0.79 7.58 15.73; N66 1.30 7.21 14.39; C67 2.49 6.47 14.38; H71 2.28 4.18 13.97; H72 2.82 6.18 15.39; H73 4.40 9.01 14.00"}, "notes_on_the_results": {"doubts": ["The prepared surface is metastable. In r²SCAN+rVV10 the step before also gave a product 2.97 eV lower, in which a further proton or ligand had moved.", "By the path's end, C67–H73 parted too. The equation doesn't show that, and the energies include it.", "At the saddle none of the step's own bonds is clearly forming or breaking: each is either well beyond a bond's length or little changed by the unstable mode, in which H68 moves most. So it's either a very loose saddle or that of another motion on the way, such as a group's turning. Values that rest on it are this path's, and a better path may lie lower."]}, "run_times": ["search for the lowest product with the learned potential PET-MAD and D3(BJ), 2 runs (73 to 74 atoms): 227 to 393 s each on 16 vCPUs (AMD EPYC).", "first guesses at the step's saddles with the learned potential PET-MAD and D3(BJ), 2 runs (73 to 74 atoms): 115 to 133 s each on 16 vCPUs (Intel Xeon).", "relaxations with a learned potential, and not DFT, 2 runs (73 atoms): 6 to 31 s each on one shared H100.", "checks of the proposed structures with the learned potential PET-MAD and D3(BJ), 3 runs (73 to 74 atoms): 18 to 89 s each on 8 vCPUs (AMD EPYC, Intel Xeon).", "r²SCAN+rVV10 relaxation in our DFT code, with the learned potential PET-MAD choosing the steps, 10 runs (64 to 73 atoms): 227 to 5,655 s each on 16 vCPUs (AMD EPYC, Intel Xeon, Intel Xeon Platinum 8375C).", "r²SCAN+rVV10 single point in our DFT code, with a search for lower electronic states, 13 runs (64 to 73 atoms): 1,048 to 4,258 s each on 16 vCPUs (AMD EPYC, AMD EPYC 9755, Intel Xeon, Intel Xeon 6975P-C, Intel Xeon Platinum 8488C).", "r²SCAN+rVV10 relaxation of a molecule in our DFT code, with the learned potential PET-MAD choosing the steps (10 atoms): 24 s on 8 vCPUs (AMD EPYC).", "r²SCAN+rVV10 single point of a molecule in our DFT code, with a search for lower electronic states (10 atoms): 20 s on 8 vCPUs (AMD EPYC).", "search for the step's paths with the learned potential PET-MAD and D3(BJ) (73 atoms): 793 s on 16 vCPUs (Intel Xeon).", "searches for saddles and their ends with a learned potential, and not DFT, 3 runs (73 atoms): 5 to 45 s each on one shared H100.", "turning groups about their bonds, with no energies: 2 s on 4 vCPUs (AMD EPYC).", "r²SCAN+rVV10 search for saddles and their ends in our DFT code, with the learned potential PET-MAD choosing the steps (73 atoms): 8,542 s on 16 vCPUs (AMD EPYC).", "rev-vdW-DF2 single point in our DFT code, with a search for lower electronic states, 2 runs (73 atoms): 652 to 868 s each on 16 vCPUs (AMD EPYC, Intel Xeon 6975P-C).", "RPBE single point in our DFT code, with a search for lower electronic states, 2 runs (73 atoms): 986 to 1,061 s each on 16 vCPUs (Intel Xeon 6975P-C).", "rev-vdW-DF2 single points on 3 structures in our DFT code, with a search for lower electronic states (73 atoms): 2,527 s on 16 vCPUs (Intel Xeon).", "RPBE single points on 3 structures in our DFT code, with a search for lower electronic states (73 atoms): 5,900 s on 16 vCPUs (Intel Xeon).", "r²SCAN+rVV10 force constants by finite differences in our DFT code, 4 runs (73 atoms): 5,886 to 9,278 s each on 16 vCPUs (Intel Xeon, Intel Xeon 6975P-C, Intel Xeon Platinum 8488C)."]}